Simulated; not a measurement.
{"formula": "Y3ScS6", "space_group": "R-3", "property": "electric field gradients and quadrupole couplings", "method": {"name": "r²SCAN", "program": "dft", "known_error": "In our tests on 74 crystals, 83 quadrupole couplings of various elements lay typically 10% from the measured ones, and within 25% four times in five, though small ones can be far off."}, "notes": ["The gradients are for atoms at rest. Vzz is the tensor's principal value of largest size. A coupling is the size of eQVzz/h, for the isotope's tabulated quadrupole moment Q (Stone, IAEA, INDC(NDS)-0833, 2021). A site's number counts its element's sites in the structure's order.", "The remaining notes are on the crystal's structure and ground state.", "The gap in r²SCAN is typically 20 to 30% too narrow, by our tests."], "caution": "The crystal's structure or ground state is in some doubt; see the notes after the results.", "structure": {"cell": {"a": 11.283, "c": 13.362}, "sites": [["Y", "18f", 0.0504, 0.2712, 0.2008], ["Sc", "3a", 0, 0, 0], ["Sc", "3b", 0, 0, 0.5], ["S", "18f", 0.0208, 0.2049, 0.398], ["S", "18f", 0.0309, 0.1912, 0.882]], "relaxed_in": "r²SCAN", "starting_structure": "a calculated one from the Alexandria database"}, "values": {"sites": {"Y": {"Vzz_1e21_V_per_m2": -4.96, "asymmetry": 0.34}, "Sc1": {"Vzz_1e21_V_per_m2": -0.32, "asymmetry": 0.0, "Vzz_axis": "along c", "isotope": "45Sc", "quadrupole_coupling_size_MHz": 1.69, "highest_NQR_line_MHz": 0.362}, "Sc2": {"Vzz_1e21_V_per_m2": 0.73, "asymmetry": 0.0, "Vzz_axis": "along c", "isotope": "45Sc", "quadrupole_coupling_size_MHz": 3.88, "highest_NQR_line_MHz": 0.831}, "S1": {"Vzz_1e21_V_per_m2": -0.62, "asymmetry": 0.66, "isotope": "33S", "quadrupole_coupling_size_MHz": 1.05, "highest_NQR_line_MHz": 0.56}, "S2": {"Vzz_1e21_V_per_m2": 1.19, "asymmetry": 0.61, "isotope": "33S", "quadrupole_coupling_size_MHz": 1.99, "highest_NQR_line_MHz": 1.06}}}, "ground_state": {"method": "r²SCAN", "program": "dft", "energy_above_hull_meV_per_atom": 19, "magnetic_order": "none"}, "notes_on_the_results": {"notes": ["The remaining notes are on the crystal's structure and ground state.", "Another structure of this formula, one built by analogy with a form of Er₃ScS₆, in space group P2_1/m, lies 7 meV per atom below the crystal."]}, "run_times": {"this_property": ["r²SCAN single point with electric field gradients (20 atoms, 81 k-points): 5 s on 16 vCPUs (AMD EPYC)."]}}